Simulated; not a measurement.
{"formula": "NiRh5Al4", "space_group": "P4/mmm", "property": "orbital make-up of the electronic states", "method": {"name": "r²SCAN, with Löwdin's projections of the states", "program": "our DFT code", "known_error": "In our tests on 61 crystals, our DFT code and VASP agreed within 0.05 eV on a centre and 1 point on a share nine times in ten, but another choice of orbitals often changes a share by 10 to 60% of itself, and typically moves a centre by 0.1 eV, or by 0.3 for an early metal's d and 0.7 for a metal's p."}, "notes": ["Our DFT code projects the states on free atoms' orbitals, made orthogonal by Löwdin's method, and our own script averages over energy, so counts and shares are approximate.", "A shell's centre is the mean energy of the middle 80% of its filled states, over all its element's atoms, and its marks are the means around their 10% and 90% points. Its count includes its share of the bonds, so a formally empty shell has one too.", "Energies are from the Fermi level, and states are counted down to −12 eV, or −17 for Al 3p. A shell may have gaps between its marks, so its centre is a mean and needn't be a level. Weight in a distant band can pull a mark far out, and the centre too.", "Densities of states are of both spins, and are converged to about 5%, except beside narrow peaks and in dips. Those at the Fermi level are averaged over about 0.1 eV, so beside a steep edge they take in its tail.", "The rest of the states lies in shells that aren't named, such as most elements' outer s, or in no orbital, as between the atoms. Most metals' empty p shells aren't projected on, so their neighbours' counts and shares take in part of that weight.", "The remaining notes are on the crystal's structure and ground state.", "r²SCAN can give a metal moments that are too large, or that the real one lacks, and can choose the wrong order."], "caution": "The crystal's structure or ground state is in some doubt; see the notes after the results.", "values": {"filled_shells": {"Ni 3d": {"electrons_per_atom": 8.6, "centre_eV": -2.28, "lower_mark_eV": -4.4, "upper_mark_eV": -0.7}, "Rh 4d": {"electrons_per_atom": 8.5, "centre_eV": -3.25, "lower_mark_eV": -5.6, "upper_mark_eV": -1.4}, "Al 3p": {"electrons_per_atom": 2.0, "centre_eV": -4.6, "lower_mark_eV": -7.9, "upper_mark_eV": -1.6}}, "states_at_the_fermi_level_per_eV_per_atom": 0.31, "mean_states_per_eV_per_atom_in_ranges_from_the_fermi_level": {"−1.5 to 0 eV": 0.59, "−0.3 to 0 eV": 0.29, "0 to 0.3 eV": 0.43, "0 to 1.5 eV": 0.44}, "shares_at_the_fermi_level_percent": {"Rh 4d": 52, "Ni 3d": 31, "Al 3p": 11, "the rest": 6}, "states_at_the_fermi_level_per_eV_per_atom_of_its_element": {"Ni 3d": 0.95, "Rh 4d": 0.33, "Al 3p": 0.086}}, "structure": {"cell": {"a": 2.972, "c": 14.789}, "sites": [["Ni", "1a", 0, 0, 0], ["Rh", "1d", 0.5, 0.5, 0.5], ["Rh", "2h", 0.5, 0.5, 0.099], ["Rh", "2h", 0.5, 0.5, 0.2996], ["Al", "2g", 0, 0, 0.1945], ["Al", "2g", 0, 0, 0.3984]], "relaxed_in": "r²SCAN", "starting_structure": "a calculated one from the Alexandria database"}, "ground_state": {"method": "r²SCAN", "program": "our DFT code", "energy_above_hull_meV_per_atom": 23, "magnetic_order": "ferromagnetic", "kind_of_order_is_decided_in_this_method": false}, "notes_on_the_results": {"notes": ["Within 1.5 eV of the Fermi level the density of states, per eV and atom and averaged over about 0.1 eV, is highest (0.96) at −1.30 eV. Within 1.5 eV of the Fermi level it is lowest (0.28) at −0.10 eV.", "The remaining notes are on the crystal's structure and ground state.", "The magnetic order is undecided, since the lowest states are too close to rank with confidence."]}, "run_times": {"this_property": ["Our DFT code, r²SCAN single point with density of states (10 atoms, 432 k-points, 2,420-point k-mesh for the density of states, spin-polarised): 39 s on 16 vCPUs (AMD EPYC)."]}}